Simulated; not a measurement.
{"material": "amorphous Ti₅₆Ni₃₂Fe₁₂", "nominal_atomic_percent": {"Fe": 12.0, "Ni": 32.0, "Ti": 56.0}, "how_its_cells_were_made": "The learned potential PET-OMat-S 1.0 cooled 6 melts of about 100 atoms (starting temperature 1600 to 1700 K) at 12 to 14 K/ps, with its pressure corrected to DFT's, to 45% of their starting temperature, and then to 300 K in a few ps. VASP, in r²SCAN at one k-point, with collinear spin from a ferromagnetic start, then relaxed each glass's atoms and volume at 0 K. So fast a quench leaves more disorder than a real glass has, and the composition may really crystallise or unmix.", "cell": "Number 4 of 6. One cell's values scatter about the glass's.", "atoms_in_the_cell": {"Fe": 12, "Ni": 32, "Ti": 56}, "structure": {"method": "A learned potential's quench, relaxed in r²SCAN by VASP.", "cubic_cell_side_angstrom": 11.207, "positions_angstrom": {"Fe": [[2.82, 0.71, 3.81], [11.05, 3.99, 3.07], [1.57, 8.48, 7.19], [5.22, 3.5, 6.04], [6.97, 3.25, 3.58], [4.22, 4.64, 1.47], [4.81, 8.78, 11.1], [3.76, 1.03, 9.78], [4.49, 2.17, 2.15], [6.24, 9.76, 7.35], [10.84, 6.39, 2.81], [8.53, 9.9, 3.15]], "Ni": [[1.63, 3.59, 7.92], [4.3, 10.05, 9.09], [7.5, 1.18, 0.37], [9.61, 1.91, 6.61], [0.81, 4.18, 10.16], [8.1, 1.35, 9.18], [4.85, 10.82, 3.09], [7.87, 5.74, 0.03], [1.11, 5.49, 4.55], [9.9, 5.42, 4.85], [9.9, 5.37, 9.35], [1.5, 8.12, 3.43], [0.62, 6.68, 10.01], [2.68, 10.28, 10.96], [7.22, 8.15, 10.82], [9.02, 0.32, 4.75], [7.18, 1.85, 5.58], [9.19, 6.86, 6.72], [1.69, 4.99, 1.2], [9.87, 1.29, 10.92], [4.81, 6.28, 5.47], [8.32, 7.46, 1.76], [3.28, 6.55, 7.67], [8.97, 2.78, 1.75], [10.71, 9.91, 4.16], [0.65, 1.38, 7.31], [6.39, 7.07, 3.69], [2.52, 7.21, 5.45], [4.29, 10.78, 5.58], [8.78, 9.21, 6.03], [9.41, 4.45, 7.01], [3.6, 6.68, 0.36]], "Ti": [[10.49, 2.99, 8.65], [6.51, 10.58, 9.74], [5.21, 4.69, 3.62], [7.38, 3.12, 7.69], [7.79, 5.98, 8.61], [3.2, 3.12, 0.05], [2.67, 1.71, 6.06], [8.61, 7.56, 4.24], [0.58, 5.8, 7.55], [1.98, 10.66, 8.15], [5.03, 1.76, 4.47], [9.62, 7.6, 10.71], [5.82, 6.59, 1.34], [2.95, 6.27, 2.96], [2.38, 1.0, 1.39], [8.38, 5.09, 2.7], [10.76, 10.63, 6.46], [5.41, 5.24, 7.61], [5.52, 7.6, 9.2], [10.41, 5.27, 0.68], [10.18, 11.2, 8.96], [9.15, 2.76, 4.32], [7.25, 0.85, 2.7], [5.24, 0.82, 7.39], [3.62, 9.01, 1.71], [4.36, 8.41, 4.3], [0.29, 3.59, 5.79], [8.47, 3.48, 10.6], [10.91, 8.38, 8.27], [5.83, 2.21, 10.01], [11.2, 7.72, 5.35], [7.96, 0.17, 7.08], [8.23, 8.86, 8.5], [3.82, 3.09, 8.32], [2.0, 9.95, 5.25], [6.55, 9.18, 2.06], [5.02, 0.23, 0.68], [2.82, 5.45, 9.72], [0.5, 1.28, 4.21], [0.26, 9.99, 11.02], [6.63, 10.18, 4.84], [7.44, 5.0, 5.48], [2.53, 8.25, 9.53], [6.66, 7.6, 6.42], [1.31, 10.24, 2.47], [2.98, 4.7, 5.88], [2.42, 3.29, 3.25], [1.3, 7.52, 0.88], [6.37, 3.46, 1.28], [0.24, 2.75, 0.94], [1.36, 1.46, 9.89], [10.11, 0.43, 2.07], [8.62, 10.15, 0.26], [5.64, 4.94, 10.31], [4.05, 8.78, 7.02], [10.35, 8.69, 2.02]]}}, "density": {"method": "The volume that VASP's r²SCAN gave after the learned potential's quench.", "known_error": "Against 31 measured amorphous metals it was 3% high on average, and its root-mean-square error in a change was 9%.", "g_per_cm3": 6.17}}